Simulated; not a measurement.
{"step": "H in the O vacancy → the vacancy + H on a nearby anion, in a cell of charge +1", "site": "a vacancy of O", "place": "2.5 Å into the amorphous InGaZnO₄ from interface 2, amorphous InGaZnO₄ over amorphous Al₂O₃", "stack": "amorphous Al₂O₃ on amorphous InGaZnO₄", "series": ["the reactions of one O vacancy (at O76, a vacancy of O) in a stack of amorphous Al₂O₃ on amorphous InGaZnO₄, by the reagent", "the step H in the O vacancy → the vacancy + H on a nearby anion, in a cell of charge +1, at the O vacancy of amorphous InGaZnO₄ in a stack of amorphous Al₂O₃ on amorphous InGaZnO₄, by its depth at interface 2, amorphous InGaZnO₄ over amorphous Al₂O₃", "H in the O vacancy → the vacancy + H on a nearby anion, in a cell of charge +1, at the vacancy that O76 leaves in a stack of amorphous Al₂O₃ on amorphous InGa₃Zn₂O₈, and in stacks made from the same glass, by the channel's share of In among In and Ga"], "model": "The clean cell has 270 atoms and is 11.0 × 11.0 Å in the plane. It repeats 14 Å of amorphous InGaZnO₄ and 11 Å of amorphous Al₂O₃, with no vacuum. The periodic stack has 14 Å of amorphous InGaZnO₄ and 11 Å of amorphous Al₂O₃, with two abrupt interfaces and no hydrogen. Both glasses were melted and quenched together, with walls to keep their cations from mixing, on the learned potential NEP89, and then annealed on the learned potential PET-MAD, while a restraint kept the layers from polarising along the normal. This one was chosen from 8 that r²SCAN relaxed, by their energies, gaps, built-in fields and odd coordinations. r²SCAN aged it by keeping whichever of 630 local disturbances lowered it, and relaxed its atoms and its period at a fixed area. The disorder of so small a cell leaves a built-in field of about 0.4 V/nm in the amorphous InGaZnO₄, in r²SCAN. It is one model of many possible local structures.", "method": "Plane-wave PAW DFT in our DFT code, with waves that fade out about a cutoff of 510 eV and end at 561, the one k-point (¼, ¼, ¼) and 0.01 eV of Gaussian smearing. A model of springs sketched routes for this step, with its possible partners and the sides from which they meet. A learned potential followed those, and proposed 4 routes. The meta-GGA r²SCAN took a single point at each one's top, and relaxed the ends of the lowest 2, with all atoms free in a fixed lattice. It ran a climbing-image nudged elastic band of five inner images on 1 of them. The screened hybrid HSE06 then relaxed that route's ends and band again. The values in the double range-separated hybrid HISS are single points on HSE06's structures. A charge's periodic images are removed by this study's own solution of Komsa and Pasquarello's model for layered dielectrics. A band edge is the bulk's in the same functional, lined up by the potential in its layer. Every functional's start, top and end were solved with a search for lower electronic states. This is one step at one site of one model, and another mechanism can be lower. The energies have no vibrations, tunnelling or temperature.", "known_errors": "Against 10 measured activation energies of H₂'s reaction with dangling bonds and of the H's loss, with zero-point terms, HSE06 was 0.35 eV off on average (16% of their size). That missed our marks, but beat predicting no change between like cases. The others' mean misses were: HISS 0.36 eV (17%), r²SCAN 0.39 eV (18%). At the Si and Ge of a channel, its barriers counted from H₂ in the gas were on average 0.33 eV too low (21%), and its energies to free an H atom 0.48 eV too high (18%). Some of the measured barriers count from H₂ dissolved in the oxide, which could move that first error by 0.1 eV (6%) either way. Those are all in Si, SiGe, SiC or SiO₂, and no other material's, passivant's or step's energy was checked. In 162 cases drawn at random, a wider search from another seed found a top over 0.1 eV lower in r²SCAN for 11, by up to 1.05 eV (65% of its barrier). In 124 cases, VASP's r²SCAN barrier on the same structures differed by 0.01 eV on average (0.9%).", "notes": ["In HSE06 the program warned that the band's barrier is doubtful.", "In HSE06 and r²SCAN the program warned that an end may lie above its minimum, which would make the barrier from it too low.", "In HSE06 and r²SCAN an atom over 5 Å away moves by over 0.4 Å between the ends, so the energies may include a change in the stack itself.", "In HSE06 no point of the path is higher than its end, which stands for the top.", "In HSE06 the path from the end has to climb at least 0.47 eV out of a well past the top, which is more than its barrier. So no rate is given that way.", "In HSE06 the path passes a well of at least 0.47 eV, so it is more than one step, and only one of its tops was climbed.", "In HSE06 the path dips at least 0.15 eV under its start on that side of the top, so the barrier from that dip is higher.", "In r²SCAN the end lies under 0.03 eV below the top, and so is hardly a minimum.", "In r²SCAN the path from the end has to climb at least 0.41 eV out of a well past the top, which is more than its barrier. So no rate is given that way.", "In r²SCAN the path passes a well of at least 0.41 eV, so it is more than one step, and only one of its tops was climbed.", "In r²SCAN another route's end, with the products placed otherwise, lies 0.33 eV under this one's, so the barrier from there is that much higher.", "The two paths differ in whether O82–Al176, In21–O72, Zn46–O92 and O82–Al149 change, so some of the functionals' spread may come from that."], "conventions": "The reaction energy is the end's less the start's. Each is this route's own local minimum, with the reactants or the products side by side, and their lowest form can lie well under it. Atoms keep their numbers in the clean stack, but for added ones and the site's own H, which follow those, and z runs across the layers. Each near atom is given in one periodic image, so a bond may cross the cell's edge. An IAO charge is an atom's charge in our DFT code's intrinsic atomic orbitals. This thin cell's gap is wider than the bulk's, so it can hold a carrier on atoms that it would leave in a thick layer.", "bonds_in_HSE06": {"broken": ["Ga1–O265", "Ga20–H271", "In28–O93", "In33–O242", "In39–O72", "O82–Al176", "Al148–O214"], "formed": ["Ga9–O93", "Ga17–O131", "Ga20–In28", "In21–O72", "In26–O87", "In30–O242", "In39–O117", "Zn46–O92", "O82–Al149", "O214–H271"]}, "barrier_eV": {"HSE06": 0.86, "HISS": 1.22, "r²SCAN": 0.87}, "reverse_barrier_eV": {"HSE06": 0.0, "HISS": 0.0, "r²SCAN": 0.02}, "reaction_energy_eV": {"HSE06": 0.86, "HISS": 1.22, "r²SCAN": 0.85}, "agreement_of_the_functionals": {"spread_of_the_barrier": "0.36 eV, or 42% of HSE06's barrier", "all_give_the_reaction_energy_one_sign": true}, "paths": {"HSE06": {"distance_along_it_angstrom": [0.0, 2.21, 4.43, 6.51, 8.63, 10.56, 12.97], "uncorrected_energy_eV": [0.0, 0.16, 0.15, 0.31, -0.15, 0.29, 0.87], "lengths_angstrom": {"Ga1–O265": [2.11, 2.17, 2.84, 2.92, 2.87, 2.69, 2.93], "Ga9–O93": [3.91, 3.92, 3.56, 3.14, 3.3, 3.29, 2.09], "Ga17–O131": [2.99, 3.08, 2.74, 2.31, 2.31, 2.32, 2.22], "Ga20–In28": [3.65, 3.57, 2.91, 2.9, 2.76, 2.67, 2.81], "Ga20–H271": [1.52, 1.52, 2.3, 2.83, 4.19, 4.19, 3.98], "In21–O72": [2.74, 2.65, 2.63, 2.42, 2.4, 2.38, 2.39], "In26–O87": [2.86, 2.82, 2.4, 2.35, 2.4, 2.27, 2.31], "In26–H271": [3.71, 3.09, 2.53, 2.53, 2.66, 2.32, 2.32], "In28–O93": [2.12, 2.13, 2.82, 3.12, 2.45, 2.19, 3.4], "In28–H271": [2.93, 2.64, 2.42, 2.32, 2.81, 2.47, 2.55], "In30–O242": [2.97, 3.37, 3.1, 2.33, 2.29, 2.3, 2.33], "In33–O242": [2.45, 2.68, 2.93, 3.1, 3.23, 3.29, 3.08], "In39–O72": [2.29, 2.33, 2.56, 3.13, 3.25, 3.26, 3.16], "In39–O117": [3.26, 3.26, 3.01, 2.34, 2.22, 2.21, 2.33], "Zn46–O92": [2.57, 2.74, 2.54, 2.54, 3.08, 3.07, 2.2], "O82–Al149": [2.58, 2.68, 2.51, 2.07, 2.04, 2.03, 2.05], "O82–Al176": [2.15, 2.1, 2.25, 2.67, 2.67, 2.66, 2.68], "Al148–O214": [1.88, 1.87, 1.92, 1.91, 1.9, 1.98, 2.73], "O214–H271": [4.49, 3.95, 3.15, 2.63, 2.48, 0.98, 1.02]}}, "r²SCAN": {"distance_along_it_angstrom": [0.0, 1.95, 3.91, 5.89, 7.4, 9.35, 9.74], "uncorrected_energy_eV": [0.0, 0.37, 0.33, 0.23, -0.05, 0.88, 0.86], "lengths_angstrom": {"Ga1–O265": [2.1, 2.13, 2.66, 2.87, 2.84, 2.89, 2.89], "Ga9–O93": [3.88, 3.95, 3.61, 2.97, 3.37, 2.17, 2.09], "Ga17–O131": [2.97, 3.06, 2.6, 2.25, 2.31, 2.21, 2.21], "Ga20–In28": [3.62, 3.57, 3.01, 2.84, 2.78, 2.8, 2.8], "Ga20–H271": [1.52, 1.53, 2.24, 3.43, 4.16, 3.88, 3.98], "In26–O87": [2.85, 2.73, 2.4, 2.33, 2.41, 2.32, 2.32], "In26–H271": [3.67, 2.94, 2.51, 2.61, 2.69, 2.25, 2.31], "In28–O93": [2.14, 2.18, 2.75, 3.18, 2.55, 3.43, 3.43], "In28–H271": [2.86, 2.59, 2.37, 2.48, 3.02, 2.6, 2.56], "In30–O242": [2.73, 2.53, 2.38, 2.35, 2.37, 2.35, 2.35], "In33–O242": [2.48, 2.87, 3.06, 2.99, 2.85, 2.98, 2.98], "In39–O72": [2.37, 2.48, 3.04, 3.1, 3.06, 3.12, 3.12], "In39–O117": [3.12, 3.01, 2.39, 2.33, 2.37, 2.32, 2.33], "Al148–O214": [1.88, 1.88, 1.92, 1.93, 1.91, 2.84, 2.75], "O214–H271": [4.44, 3.81, 3.11, 2.41, 2.72, 1.14, 1.03]}}}, "hydrogen's_vibrations_in_r²SCAN": {"moving_atoms_with_all_others_held": ["H271"], "harmonic_modes_per_cm": {"start": [646, 725, 2088], "top": [286, 1327, 1558], "end": [1143, 1246, 2441]}, "note": "The top's unstable mode needs atoms that are held here, so it isn't among these, and the top's zero-point term keeps a mode too many.", "zero_point_energy_to_add_eV": {"barrier": {"H": -0.018, "D": -0.013}, "reverse_barrier": {"H": -0.103, "D": -0.073}, "reaction_energy": {"H": 0.085, "D": 0.06}}}, "rates": {"about": "Estimates as (kT/h) exp(−barrier/kT), with any zero-point term above, and with no entropy or tunnelling. They are for atoms that already lie as at that end, so the supply of a reactant isn't in them. A barrier under 0.15 eV has none, nor has a path with no top between its ends, or an end that is held or that lies over a dip. The isotope ratio is from the harmonic partition functions of the modes above. An error of 0.1 eV is a factor of 18 at 125 °C, and of 6 at 400 °C.", "forward at 125 °C": {"log10_per_second": {"r²SCAN": 2.1}, "rate_over_that_with_D_for_every_moving_H": 1.1}, "forward at 400 °C": {"log10_per_second": {"r²SCAN": 6.8}, "rate_over_that_with_D_for_every_moving_H": 1.1}}, "electrons_in_HSE06": {"gap of amorphous InGaZnO₄, eV": 2.62, "start": {"iao_charges": {"H271": -0.15, "Ga20": 0.78, "Zn48": 1.51, "In28": 1.26, "In26": 1.23, "O214": -0.87}}, "top": {"iao_charges": {"H271": 0.37, "Ga20": 0.66, "Zn48": 1.5, "In28": 0.89, "In26": 1.19, "O214": -0.79}, "localised orbitals over the valence edge of amorphous InGaZnO₄": [{"eV": 0.52, "spin": "both", "filling": 1.0, "largest_shares": {"Ga20": 0.21, "In28": 0.19, "O77": 0.1, "O63": 0.07}}, {"eV": 4.39, "spin": "both", "filling": 0.0, "largest_shares": {"In28": 0.09, "Ga20": 0.07, "O77": 0.03, "O87": 0.03}}]}, "end": {"iao_charges": {"H271": 0.37, "Ga20": 0.66, "Zn48": 1.5, "In28": 0.89, "In26": 1.19, "O214": -0.79}, "localised orbitals over the valence edge of amorphous InGaZnO₄": [{"eV": 0.52, "spin": "both", "filling": 1.0, "largest_shares": {"Ga20": 0.21, "In28": 0.19, "O77": 0.1, "O63": 0.07}}, {"eV": 4.39, "spin": "both", "filling": 0.0, "largest_shares": {"In28": 0.09, "Ga20": 0.07, "O77": 0.03, "O87": 0.03}}]}}, "ends_in_HSE06": {"start": [{"atom": "H271", "bonds_angstrom": {"Ga20": 1.525}}, {"atom": "Ga20", "bonds_angstrom": {"H271": 1.525, "O87": 1.85, "O265": 1.861, "O63": 1.933}, "bond_angles_degrees": [106.1, 106.3, 106.4, 108.0, 110.4, 118.9]}, {"atom": "Zn48", "bonds_angstrom": {"O93": 1.918, "O247": 1.982, "O121": 2.124, "O67": 2.134}, "bond_angles_degrees": [86.8, 86.8, 112.0, 113.3, 123.5, 127.7]}, {"atom": "In28", "bonds_angstrom": {"O114": 2.064, "O93": 2.123, "O77": 2.139, "O214": 2.219, "O94": 2.256}}, {"atom": "In26", "bonds_angstrom": {"O93": 2.055, "O80": 2.075, "O69": 2.103, "O198": 2.127, "O214": 2.377}}, {"atom": "O214", "bonds_angstrom": {"Al177": 1.767, "Al148": 1.876, "In28": 2.219, "In26": 2.377}, "bond_angles_degrees": [89.7, 92.5, 102.7, 110.6, 120.0, 134.4]}], "end": [{"atom": "H271", "bonds_angstrom": {"O214": 1.017}}, {"atom": "Ga20", "bonds_angstrom": {"O265": 1.808, "O87": 1.936, "O63": 1.985, "In28": 2.811}, "bond_angles_degrees": [76.7, 95.3, 99.3, 107.5, 113.1, 147.6]}, {"atom": "Zn48", "bonds_angstrom": {"O247": 1.972, "O93": 1.984, "O121": 2.024, "O67": 2.247}, "bond_angles_degrees": [83.4, 85.3, 108.2, 112.5, 119.2, 147.7]}, {"atom": "In28", "bonds_angstrom": {"O114": 2.078, "O77": 2.204, "O214": 2.232, "O94": 2.383, "Ga20": 2.811}}, {"atom": "In26", "bonds_angstrom": {"O80": 2.068, "O69": 2.107, "O198": 2.119, "O93": 2.171, "O87": 2.315}}, {"atom": "O214", "bonds_angstrom": {"H271": 1.017, "Al177": 1.805, "In28": 2.232}, "bond_angles_degrees": [96.0, 103.0, 128.5]}]}, "near_atoms_in_HSE06_angstrom": {"start": {"H271": [0.0, 1.29, 3.65], "O214": [1.01, 0.86, -0.71], "O93": [-0.07, 0.15, 1.62], "Al177": [-0.01, 0.71, -2.15], "In26": [1.72, -0.64, 0.99], "In28": [0.02, 2.11, 0.83], "O194": [-1.71, 0.42, -1.69], "O222": [0.44, -0.76, -2.87], "Ga9": [-1.15, -3.15, -0.17], "Zn48": [-0.89, -0.78, 3.09], "O114": [-1.76, 2.67, -0.06], "O69": [2.66, -1.71, -0.57], "O80": [3.08, 0.93, 0.93], "Al148": [2.71, 1.65, -0.85], "O94": [1.9, 3.11, 0.09], "O267": [-0.26, 2.3, -2.92], "Ga20": [1.45, 1.39, 4.1], "O197": [2.46, 2.11, -2.59], "O87": [2.64, 0.07, 3.59], "O198": [2.62, -2.25, 2.05], "O77": [-0.53, 3.57, 2.3], "O67": [-1.53, 0.04, 4.95], "O63": [2.13, 3.04, 3.37], "Zn46": [-2.71, 4.15, 0.58], "Ga4": [3.0, -1.81, 3.82], "O92": [-1.86, -4.81, -0.72], "Ga15": [0.96, 4.47, 2.87], "O265": [1.46, 1.59, 5.95], "In33": [-1.07, -1.92, 5.88], "O131": [-1.91, -4.91, 3.19], "O203": [-0.61, 3.32, 5.36], "In21": [-0.69, 1.47, 6.44], "Ga17": [-3.82, -4.36, 5.42], "Al176": [2.78, -2.4, -7.34], "O242": [0.07, -3.97, 6.59], "Ga1": [2.4, 2.53, 7.59], "O72": [0.79, 2.38, 8.55], "In30": [1.95, -3.61, 8.86], "O82": [2.36, -2.44, -9.45], "In39": [0.04, 4.19, 9.75], "Al149": [1.65, -2.72, -11.91], "O117": [0.8, 5.43, 12.66]}, "top, those over 0.1 Å from the start": {"H271": [0.0, 0.0, 0.0], "O214": [0.49, 0.79, -0.41], "O93": [-0.18, -1.16, 1.02], "Al177": [-0.1, 0.79, -2.12], "In26": [1.93, -0.68, 1.09], "In28": [-0.01, 2.24, 1.22], "O194": [-1.8, 0.5, -1.74], "O222": [0.49, -0.68, -2.75], "Ga9": [-0.96, -2.84, 0.05], "Zn48": [-0.97, -1.07, 2.83], "O114": [-1.7, 2.75, 0.13], "O80": [3.11, 0.99, 0.76], "Al148": [2.95, 1.89, -0.84], "Ga20": [1.2, 1.28, 3.57], "O197": [2.39, 2.07, -2.51], "O87": [2.54, -0.07, 3.24], "O198": [2.7, -2.43, 2.01], "O77": [-0.65, 3.99, 2.39], "O67": [-1.39, 0.16, 4.67], "Zn46": [-2.4, 4.48, 0.6], "Ga4": [2.98, -1.91, 3.79], "Ga15": [1.0, 4.6, 2.96], "O265": [1.27, 1.32, 5.38], "In33": [-1.13, -1.7, 5.77], "O131": [-2.25, -4.68, 3.64], "O203": [-0.56, 3.41, 5.48], "In21": [-0.61, 1.52, 6.44], "Ga17": [-3.65, -4.3, 5.32], "Al176": [2.81, -2.43, -7.16], "O242": [0.36, -4.14, 6.92], "Ga1": [2.51, 2.54, 7.73], "O72": [0.8, 2.16, 8.26], "In30": [1.88, -3.68, 8.63], "O82": [2.32, -2.47, -9.79], "In39": [0.02, 4.49, 10.26], "Al149": [1.7, -2.72, -11.73], "O117": [0.73, 5.3, 12.33]}, "end, those over 0.1 Å from the start": {"H271": [0.0, 0.0, 0.0], "O214": [0.49, 0.79, -0.41], "O93": [-0.18, -1.16, 1.02], "Al177": [-0.1, 0.79, -2.12], "In26": [1.93, -0.68, 1.09], "In28": [-0.01, 2.24, 1.22], "O194": [-1.8, 0.5, -1.74], "O222": [0.49, -0.68, -2.75], "Ga9": [-0.96, -2.84, 0.05], "Zn48": [-0.97, -1.07, 2.83], "O114": [-1.7, 2.75, 0.13], "O80": [3.11, 0.99, 0.76], "Al148": [2.95, 1.89, -0.84], "Ga20": [1.2, 1.28, 3.57], "O197": [2.39, 2.07, -2.51], "O87": [2.54, -0.07, 3.24], "O198": [2.7, -2.43, 2.01], "O77": [-0.65, 3.99, 2.39], "O67": [-1.39, 0.16, 4.67], "Zn46": [-2.4, 4.48, 0.6], "Ga4": [2.98, -1.91, 3.79], "Ga15": [1.0, 4.6, 2.96], "O265": [1.27, 1.32, 5.38], "In33": [-1.13, -1.7, 5.77], "O131": [-2.25, -4.68, 3.64], "O203": [-0.56, 3.41, 5.48], "In21": [-0.61, 1.52, 6.44], "Ga17": [-3.65, -4.3, 5.32], "Al176": [2.81, -2.43, -7.16], "O242": [0.36, -4.14, 6.92], "Ga1": [2.51, 2.54, 7.73], "O72": [0.8, 2.16, 8.26], "In30": [1.88, -3.68, 8.63], "O82": [2.32, -2.47, -9.79], "In39": [0.02, 4.49, 10.26], "Al149": [1.7, -2.72, -11.73], "O117": [0.73, 5.3, 12.33]}}, "run_times": ["r²SCAN relaxation in our DFT code (270 atoms): 71 s on 16 vCPUs (AMD EPYC).", "r²SCAN single point with a search for lower states in our DFT code, 4 runs (270 atoms): 135 to 240 s each on 16 vCPUs (AMD EPYC).", "sketches of the reaction's routes from a model of springs: 5 s on 2 vCPUs (AMD EPYC).", "searches for saddles and their ends with a learned potential, and not DFT (270 atoms): 53 s on one shared H100.", "r²SCAN single point in our DFT code, 4 runs (270 atoms): 63 to 90 s each on 16 vCPUs (AMD EPYC, Intel Xeon).", "r²SCAN relaxation of a reaction's end in our DFT code, 4 runs (270 atoms): 125 to 229 s each on 16 vCPUs (AMD EPYC).", "r²SCAN elastic band in our DFT code (270 atoms): 1,896 s on 16 vCPUs (AMD EPYC).", "HSE06 relaxation in our DFT code (270 atoms): 19 s on one H200.", "HSE06 single point with a search for lower states in our DFT code, 3 runs (270 atoms): 35 to 42 s each on one H200.", "HSE06 relaxation of a reaction's end in our DFT code, 2 runs (270 atoms): 22 to 25 s each on one H200.", "HSE06 elastic band in our DFT code (270 atoms): 173 s on one H200.", "HISS single point with a search for lower states in our DFT code, 2 runs (270 atoms): 64 to 71 s each on one H200.", "HISS single point with a search for lower states in our DFT code (270 atoms): 63 s on one H100.", "r²SCAN displacements of hydrogen in our DFT code, 3 runs (270 atoms): 218 to 323 s each on 16 vCPUs (AMD EPYC)."]}